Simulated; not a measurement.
{"formula": "NdCoAsO", "space_group": "P4/nmm", "property": "electric field gradients and quadrupole couplings", "method": {"name": "r²SCAN", "program": "our DFT code", "known_error": "In our tests on 74 crystals, none a known magnet or with a U, 83 quadrupole couplings lay typically 10% from the measured ones, but small ones can be far off, and in four salts with nearly degenerate d orbitals Fe's Mössbauer splittings were mostly 1.6 to 3 times too large."}, "notes": ["The gradients are for atoms at rest. Vzz is the tensor's principal value of largest size. A coupling is the size of eQVzz/h, for the isotope's tabulated quadrupole moment Q (Stone, IAEA, INDC(NDS)-0833, 2021).", "The gradients are those of the magnetic state, whose order, uneven filling of the orbitals or slight distortion can give a site a gradient or an asymmetry that the structure's symmetry forbids. Where it makes a site's atoms differ, the largest is given. An NQR line leaves out the hyperfine field of that order, which would split it.", "In our tests on five metals of lanthanides with 4f in the core, each relaxed in both codes, our DFT code's and VASP's gradients at atoms other than the lanthanide and Pt differed by up to a quarter, and small ones and their asymmetries by more.", "Any hyperfine field from the 4f moments of Nd is left out.", "The remaining notes are on the crystal's structure and ground state.", "Nd is calculated as trivalent, with its 4f electrons held in the core, so their moment and levels are left out. Its PAW file is pslibrary's, regenerated with an added f projector that was set by agreement with VASP.", "r²SCAN can give a metal moments that are too large, or that the real one lacks, and can choose the wrong order."], "caution": "Some of these results are doubtful; see the notes after them.", "structure": {"origin_choice": 2, "cell": {"a": 4.004, "c": 8.262}, "sites": [["Nd", "2c", 0.25, 0.25, 0.3554], ["Co", "2a", 0.75, 0.25, 0], ["As", "2c", 0.25, 0.25, 0.8601], ["O", "2b", 0.75, 0.25, 0.5]], "relaxed_in": "r²SCAN", "starting_structure": "a calculated one from the Materials Project"}, "values": {"sites": {"Nd": {"Vzz_1e21_V_per_m2": null}, "Co": {"Vzz_1e21_V_per_m2": -3.29, "asymmetry": 0.0, "isotope": "59Co", "quadrupole_coupling_size_MHz": 33.4, "highest_NQR_line_MHz": 7.16}, "As": {"Vzz_1e21_V_per_m2": -0.38, "asymmetry": 0.0, "Vzz_axis": "along c", "isotope": "75As", "quadrupole_coupling_size_MHz": 2.83, "highest_NQR_line_MHz": 1.41}, "O": {"Vzz_1e21_V_per_m2": 1.32, "asymmetry": 0.0, "isotope": "17O", "quadrupole_coupling_size_MHz": 0.817, "highest_NQR_line_MHz": 0.245}}}, "ground_state": {"method": "r²SCAN", "program": "our DFT code", "energy_above_hull_meV_per_atom": 0, "magnetic_order_without_4f_moments": "ferromagnetic", "kind_of_order_is_decided_in_this_method": false}, "notes_on_the_results": {"notes": ["In 10²¹ V/m², Vzz comes out as +5.95 (asymmetry 0.00) at Nd. That isn't given as a value, since the 4f electrons are frozen as a round shell, which leaves out their own gradient.", "By Löwdin's projections, As's p orbital along the axis of Vzz holds 1.29 electrons, and the two across it 1.29 each on average. These counts move charge from anions to cations, so they compare only between sites with like neighbours, and to about 0.03 electron. In our tests an imbalance of under 0.2 electron followed the gradient poorly.", "At Co and O, a coarser mesh of k-points may change the gradient by up to a quarter, or by 0.04 × 10²¹ V/m² where it is small.", "The remaining notes are on the crystal's structure and ground state.", "The magnetic order is undecided, since the lowest states are too close to rank with confidence."]}, "run_times": {"this_property": ["Our DFT code, r²SCAN single point with electric field gradients, 2 runs (8 atoms, spin-polarised): 30 s (1,440 k-points) and 47 s (2,800 k-points) on 16 vCPUs (AMD EPYC).", "Our DFT code, r²SCAN single point (8 atoms, 800 k-points, spin-polarised): 66 s on 4 vCPUs (AMD EPYC).", "Together these used 25 vCPU-minutes."]}}